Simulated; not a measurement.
{"formula": "VAl3", "space_group": "I4/mmm", "property": "relaxed structure and ground state", "method": {"name": "r²SCAN0", "program": "dft", "in_general": "The crystal is relaxed with density functional theory in a plane-wave PAW code, using r²SCAN0, a hybrid of r²SCAN with a quarter of exact exchange, with spin. DFT starts from a learned potential's guess (PET-MAD or PET-OMat) where that lies near the starting structure, and from the starting structure too where the guess goes far. A few collinear magnetic orders are tried wherever a moment survives, and the relaxation keeps the starting symmetry unless such an order lowers it. All this is at 0 K, for perfectly ordered crystals, without zero-point energy, spin–orbit coupling, a Hubbard U or long-range dispersion forces. Here r²SCAN relaxes each crystal first and searches its magnetic orders. r²SCAN0 then relaxes it again on a coarser k-mesh, and its energy is corrected to the usual mesh by the change that r²SCAN shows between the two. In HSE06, where we tested it, that leaves an error of about 2 meV per atom in an insulator, and up to 20 in a metal. Where both functionals give a crystal no moments and a gap of over 0.15 eV, and r²SCAN shows that the coarser mesh displaces its structure, that is corrected in the same way."}, "notes": ["r²SCAN0 began from r²SCAN's result, and ran on a coarser k-mesh. Its energy is corrected to the usual mesh by the change that r²SCAN shows between the two, which in a metal leaves it uncertain by 5 to 20 meV per atom."], "structure": {"cell": {"a": 3.717, "c": 8.207}, "sites": [["V", "2a", 0, 0, 0], ["Al", "2b", 0, 0, 0.5], ["Al", "4d", 0, 0.5, 0.25]], "relaxed_in": "r²SCAN0", "starting_structure": "a calculated one from the Materials Project", "before_relaxation": {"space_group": "I4/mmm", "cell": {"a": 3.741, "c": 8.238}, "sites": [["V", "2a", 0, 0, 0], ["Al", "2b", 0, 0, 0.5], ["Al", "4d", 0, 0.5, 0.25]]}}, "values": {"volume_Å3_per_atom": 14.18, "density_g_per_cm3": 3.86, "formation_energy_eV_per_atom": -0.419, "band_gap_eV": 0.0, "magnetic_order": "none"}, "notes_on_the_results": {"notes": ["Relaxed VAl₃: space group I4/mmm, 4 atoms in the primitive cell, 14.18 Å³ per atom, 3.86 g/cm³", "Neighbours: V has 12 Al (4 at 2.63 and 8 at 2.77 Å) [cuboctahedron]. Al1 has 4 V at 2.63 Å and 8 Al at 2.77 Å [cuboctahedron]. Al2 has 8 Al (4 at 2.63 and 4 at 2.77 Å) and 4 V at 2.77 Å [cuboctahedron]. The shortest V–V distance is 3.72 Å.", "Formation energy: −0.419 eV per atom, from bcc V (space group Im-3m, ferromagnetic in the lowest state that our search found in r²SCAN0, unlike the real metal) and fcc Al (space group Fm-3m).", "Magnetism: no moments. No lower state with moments came from a search in r²SCAN, or from a start with high spins in r²SCAN0.", "r²SCAN had relaxed the crystal to 14.44 Å³ per atom.", "Band gap (r²SCAN0): none, so it is a metal."]}, "run_times": {"this_calculation": ["r²SCAN single point, 10 runs: from 3 s (4 atoms, 600 k-points, light settings) to 9 s (8 atoms, 300 k-points, spin-polarised, light settings) on 4 vCPUs, summing to 54 s.", "r²SCAN relaxation (4 atoms, 600 k-points, 5 steps): 4 s on 4 vCPUs (Intel Xeon 6975P-C).", "r²SCAN relaxation (4 atoms, 3,888 k-points, 5 steps): 7 s on 16 vCPUs (Intel Xeon 6975P-C).", "r²SCAN0 single point, 3 runs (4 atoms, 432 k-points): from 62 s to 95 s (spin-polarised) on 16 vCPUs (AMD EPYC), summing to 4.0 min.", "r²SCAN0 relaxation (4 atoms, 432 k-points, 5 steps): 1.9 min on 16 vCPUs (Intel Xeon).", "Together these used 1.7 vCPU-hours."]}}